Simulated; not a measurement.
{"formula": "BaAu2SbAs", "space_group": "P2_1/m", "property": "band gap", "method": {"name": "HSE06, without phonons or spin–orbit coupling, but for the values that name the coupling", "program": "dft", "known_error": "In our tests HSE06 closed several narrow gaps, of up to 0.3 eV, and an optical one of 0.75 eV. A zero can also be false where the real crystal has a lower symmetry."}, "structure": {"cell": {"a": 4.886, "b": 4.757, "c": 10.537, "beta": 91.39}, "sites": [["Ba", "2e", 0.2377, 0.25, 0.2618], ["Au", "2e", 0.2527, 0.25, 0.6066], ["Au", "2e", 0.8121, 0.25, 0.0018], ["Sb", "2e", 0.3048, 0.25, 0.869], ["As", "2e", 0.7495, 0.25, 0.5012]], "relaxed_in": "r²SCAN+rVV10", "starting_structure": "a calculated one from the Open Quantum Materials Database"}, "values": {"band_gap_eV": 0.0, "band_gap_with_spin_orbit_eV": 0.0}, "ground_state": {"method": "r²SCAN+rVV10", "program": "dft", "energy_above_hull_meV_per_atom": 0, "band_gap_eV": 0.0, "band_gap_with_spin_orbit_eV": 0.0, "magnetic_order": "none"}, "notes_on_the_results": {"notes": ["When HSE06 is made self-consistent with spin–orbit coupling, there is still no gap."]}, "run_times": {"this_property": ["HSE06 single point with band energies (10 atoms, 64 k-points, bands at 9 k-points): 41 s on 16 vCPUs (AMD EPYC).", "r²SCAN+SOC single point with band energies (10 atoms, 120 k-points, with a search for the band edges over many further k-points): 54 s on 16 vCPUs (AMD EPYC).", "HSE06+SOC single point with band energies (10 atoms, 64 k-points, bands at 4 k-points): 2.9 min on 32 vCPUs (AMD EPYC).", "r²SCAN single point (10 atoms, 40 k-points): 6 s on 4 vCPUs (AMD EPYC).", "r²SCAN single point (10 atoms, 360 k-points): 13 s on 16 vCPUs (AMD EPYC).", "r²SCAN single point with band energies (10 atoms, 196 k-points, bands at 282 k-points): 19 s on 16 vCPUs (AMD EPYC).", "Together these used 2.1 vCPU-hours."]}}